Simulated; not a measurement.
{"formula": "EuFe2Cl8", "space_group": "P2/c", "property": "Bader charges", "method": {"name": "r²SCAN+U+rVV10 (U = 2.5 eV on Fe), with Bader's analysis of the density", "program": "our DFT code", "known_error": "In our tests on over 100 crystals, our DFT code's and VASP's mean charges of an element differed by 0.01 e in the median, and by about 0.3 e at most, in perchlorates, where our DFT code's match a calculation with all the electrons."}, "notes": ["A Bader charge is not an oxidation state: in a salt it's usually smaller, and in an alloy it also counts how the atoms share the space.", "Our own script averages the atoms' charges, and gives any maximum of the density on a bond between two like atoms of a non-metal or metalloid to those atoms.", "The remaining notes are on the crystal's structure and ground state.", "r²SCAN can make the volume of a compound of divalent Eu 5% too small.", "Going by its formulas, the lowest mixture of competing phases holds more trivalent Eu than the crystal does. r²SCAN binds that ion too weakly, and so puts the crystal too low against that mixture, by up to about 30 meV per atom.", "r²SCAN puts europium's filled 4f states too high, so the real gap may be much wider than r²SCAN's.", "r²SCAN+U+rVV10 can choose the wrong magnetic order, or give one to a crystal that really has none."], "caution": "The crystal's structure or ground state is in some doubt; see the notes after the results.", "structure": {"cell": {"a": 6.57, "b": 6.928, "c": 12.932, "beta": 92.63}, "sites": [["Eu", "2e", 0, 0.1702, 0.25], ["Fe", "4g", 0.1722, 0.2522, 0.9113], ["Cl", "4g", 0.1446, 0.1577, 0.6285], ["Cl", "4g", 0.2674, 0.4911, 0.3235], ["Cl", "4g", 0.2134, 0.3328, 0.0775], ["Cl", "4g", 0.3458, -0.0125, 0.871]], "relaxed_in": "r²SCAN+U+rVV10 (U = 2.5 eV on Fe)", "starting_structure": "a guess, made by putting other elements into another crystal's structure, and relaxing or resizing it with learned potentials"}, "values": {"mean_charges_e": {"Eu": 1.76, "Fe": 1.59, "Cl": -0.62}, "mean_basin_volumes_Å3": {"Eu": 18.7, "Fe": 11.1, "Cl": 31.0}}, "ground_state": {"method": "r²SCAN+U+rVV10", "program": "our DFT code", "energy_above_hull_meV_per_atom": 64, "magnetic_order": "antiferromagnetic"}, "notes_on_the_results": {"notes": ["The remaining notes are on the crystal's structure and ground state.", "The crystal's relaxation moved far from the starting structure."]}, "run_times": {"this_property": ["Our DFT code, r²SCAN+U+rVV10 single point with Bader charges (44 atoms, 32 k-points, spin-polarised): 9.3 min on 16 vCPUs (Intel Xeon)."]}}